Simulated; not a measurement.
{"formula": "CuInS2", "space_group": "P3m1", "property": "optical response and colour of a metal", "method": {"name": "r²SCAN", "program": "dft", "known_error": "In our tests on 21 metals, its reflectance near 633 nm missed the measured one by 4 percentage points in the median, but by 19 to 28 in copper, TiN and AuAl₂, and in an earlier test by 38 in VN."}, "notes": ["The spectrum is that of independent particles, without local fields or spin–orbit coupling. The free electrons' damping isn't calculated, but taken as 0.1 eV. The transitions between bands are smeared by 0.1 eV, and their lifetimes, which would smooth peaks and dips, are left out.", "A reflectance is a flat surface's at normal incidence, and the colour is that of its mirror reflection in daylight. They and ε are means over polarisations. The film is free-standing and has that mean ε, and the sunlight is AM1.5G. The sphere is far smaller than the wavelength, and a value for a range is a mean over photon energy.", "r²SCAN puts the filled d bands of Cu too high, so any transitions from them begin too low, in a true metal by some tenths of an eV.", "The remaining notes are on the crystal's structure and ground state.", "r²SCAN puts Cu's and Ag's filled d levels too high, so such a compound's gap is typically 0.6 to 1.1 eV too narrow, and can close."], "caution": "Some of these results are doubtful; see the notes after them.", "values": {"unscreened_plasma_energy_of_free_electrons_eV": null, "polarisation_of_plasmon_and_onset": "none, as they are those of the mean ε", "lowest_plasmon_eV": null, "interband_onset_eV": null, "reflectance_percent": {"450 nm": 29, "550 nm": 29, "633 nm": 26, "650 nm": 26}, "permittivity_at_633_nm": {"ε1": 9.3, "ε2": 2.7}, "interband_ε2": {"0.5 eV": 4.8, "0.75 eV": 2.3, "1 eV": 1.8, "1.25 eV": 2.1, "1.5 eV": 2.1, "2 eV": 2.8, "3 eV": 5.5, "5 eV": 7.5}, "colour_CIELAB": {"L*": 60, "a*": -2, "b*": -1, "C*": 2}, "sunlight_absorbed_by_an_opaque_piece_percent": 75, "daylight_through_a_10_nm_film_percent": 57, "width_of_hyperbolic_range_eV": 0.0, "absorption_of_a_small_sphere_in_water_um2_per_um3": {"400 to 700 nm": 7.5, "700 to 1350 nm": 1.9}, "mean_interband_ε2_from_800_to_2500_nm": 2.4}, "structure": {"cell": {"a": 3.905, "c": 6.449}, "sites": [["Cu", "1a", 0, 0, 0], ["In", "1b", "1/3", "2/3", 0.4507], ["S", "1a", 0, 0, 0.6334], ["S", "1b", "1/3", "2/3", 0.0779]], "relaxed_in": "r²SCAN", "starting_structure": "a calculated one from the Materials Project"}, "ground_state": {"method": "r²SCAN", "program": "dft", "energy_above_hull_meV_per_atom": 84, "magnetic_order": "none"}, "notes_on_the_results": {"notes": ["In this method it is a semimetal, whose few free carriers depend on how the Fermi level is smeared. Their plasma energy comes out about 0.7 eV (0.7 across c and 0.6 along c), which is too rough to count as a value, and the plasmon gets none either.", "Up to 8 eV, the mean ε₂ of the transitions between bands has local peaks of 6.0 at 2.9 eV, 11 at 5.4 eV and 8.2 at 6.8 eV. It is already over 1 at 0.3 eV, the lowest energy that is looked at, so no onset is given.", "At 633 nm, depending on the polarisation, it reflects 23% across c and 33% along c, a contrast of 9 points by the unrounded values.", "Between 0.5 and 5 eV, a small sphere of it in water absorbs with its most prominent peak at 4.01 eV, where its cross-section for each volume is 21 μm² per μm³ and ε is 2.2 + 4.9i for the polarisation that absorbs most. The sphere's plasmon needs ε₁ near −3.5 and a small ε₂.", "From 6.22 eV to 6.91 eV, ε₁ is negative for one polarisation and positive for another, and that is the widest of several such stretches. But to count as hyperbolic it has to be larger in size than ε₂ in both, and no such range is 0.05 eV wide. Within that stretch it comes nearest at 6.82 eV, where ε is 1.1 + 9.1i across c and −0.88 + 6.7i along c.", "The remaining notes are on the crystal's structure and ground state.", "The crystal lies 84 meV per atom above another structure of this formula, a measured one (COD 9009929) in space group I-42d."]}, "run_times": {"this_property": ["r²SCAN single point with independent-particle optics (4 atoms, 847 k-points, 48 bands, k·p interpolation between the k-points): 36 s on 4 vCPUs (AMD EPYC)."]}}